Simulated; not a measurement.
{"formula": "Sn4(PO4)3", "space_group": "R3c", "property": "orbital make-up of the electronic states", "method": {"name": "r²SCAN, with Löwdin's projections of the states", "program": "our DFT code", "known_error": "In our tests on 61 crystals, our DFT code and VASP agreed within 0.05 eV on a centre and 1 point on a share nine times in ten, but another choice of orbitals often changes a share by 10 to 60% of itself, and typically moves a centre by 0.1 eV, or by 0.3 for an early metal's d and 0.7 for a metal's p."}, "notes": ["Our DFT code projects the states on free atoms' orbitals, made orthogonal by Löwdin's method, and our own script averages over energy, so counts and shares are approximate.", "A shell's centre is the mean energy of the middle 80% of its filled states, over all its element's atoms, and its marks are the means around their 10% and 90% points. Its count includes its share of the bonds, so a formally empty shell has one too.", "What a shell has below the lowest energy that is counted, as in the 2s bands of N, O and F, is left out, so its count can be short.", "Energies are from the Fermi level, and states are counted down to −12 eV, or −17 for Sn 5s. A shell may have gaps between its marks, so its centre is a mean and needn't be a level. Weight in a distant band can pull a mark far out, and the centre too.", "Densities of states are of both spins, and are converged to about 5%, except beside narrow peaks and in dips. Those at the Fermi level are averaged over about 0.1 eV, so beside a steep edge they take in its tail.", "The rest of the states lies in shells that aren't named, such as most elements' outer s, or in no orbital, as between the atoms.", "These states are calculated without spin–orbit coupling, which would split Sn 5p.", "The remaining notes are on the crystal's structure and ground state.", "Without a U, r²SCAN can turn an insulating oxide or halide with moments into a metal.", "r²SCAN can give a metal moments that are too large, or that the real one lacks, and can choose the wrong order."], "caution": "The crystal's structure or ground state is in some doubt; see the notes after the results.", "values": {"filled_shells": {"Sn 5s": {"electrons_per_atom": 1.5, "centre_eV": -3.94, "lower_mark_eV": -9.0, "upper_mark_eV": -0.3}, "Sn 5p": {"electrons_per_atom": 1.2, "centre_eV": -3.39, "lower_mark_eV": -7.2, "upper_mark_eV": -0.4}, "P 3p": {"electrons_per_atom": 1.0, "centre_eV": -5.93, "lower_mark_eV": -7.6, "upper_mark_eV": -3.6}, "O 2p": {"electrons_per_atom": 5.0, "centre_eV": -3.76, "lower_mark_eV": -7.5, "upper_mark_eV": -1.5}}, "states_at_the_fermi_level_per_eV_per_atom": 0.37, "mean_states_per_eV_per_atom_in_ranges_from_the_fermi_level": {"−1.5 to 0 eV": 0.26, "−0.3 to 0 eV": 0.18, "0 to 0.3 eV": 0.17, "0 to 1.5 eV": 0.033}, "shares_at_the_fermi_level_percent": {"Sn 5s": 43, "O 2p": 35, "Sn 5p": 19, "P 3p": 1, "the rest": 3}, "states_at_the_fermi_level_per_eV_per_atom_of_its_element": {"Sn 5s": 0.75, "Sn 5p": 0.33, "P 3p": 0.02, "O 2p": 0.2}}, "structure": {"cell": {"a": 9.563, "c": 24.695}, "sites": [["Sn", "6a", 0, 0, 0], ["Sn", "18b", 0.0682, 0.4855, 0.025], ["P", "18b", 0.1324, 0.3419, 0.2321], ["O", "18b", 0.0258, 0.1891, 0.5511], ["O", "18b", 0.0309, 0.4481, 0.3535], ["O", "18b", 0.1229, 0.4092, 0.9041], ["O", "18b", 0.1323, 0.3446, 0.7868]], "relaxed_in": "r²SCAN", "starting_structure": "a calculated one from the Materials Project"}, "ground_state": {"method": "r²SCAN", "program": "our DFT code", "energy_above_hull_meV_per_atom": 109, "magnetic_order": "ferromagnetic", "kind_of_order_is_decided_in_this_method": false}, "notes_on_the_results": {"notes": ["Within 1.5 eV of the Fermi level the density of states, per eV and atom and averaged over about 0.1 eV, is highest (1.10) at the lower end of that range. Within 1.5 eV of the Fermi level it is lowest (0.000) at the upper end of that range.", "The remaining notes are on the crystal's structure and ground state.", "Another structure of this formula, one from the Materials Project in space group P6_3, lies 22 meV per atom below the crystal.", "The magnetic order is undecided, since a rougher run with opposed spins, which are slight within the atomic spheres, ended near or below parallel spins and wasn't followed up.", "The ground state's Fermi level lies about 0.1 eV below a gap of about 4.0 eV, with 2 holes between them for every 38 atoms."]}, "run_times": {"this_property": ["Our DFT code, r²SCAN single point with density of states (38 atoms, 5×5×5 k-mesh, 9×9×9 k-mesh for the density of states, spin-polarised): 9.8 min on 16 vCPUs (AMD EPYC)."]}}